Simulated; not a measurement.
{"material": "monolayer Sb₂Te₃ on RhTe₂", "family": "contacts to monolayer semiconductors", "design": {"channel": "Sb2Te3", "contact": "RhTe2", "face": null}, "system": "monolayer Sb₂Te₃ on RhTe₂", "channel": "Sb₂Te₃", "contact": "RhTe₂", "contact_structure": "1T", "contact_face": "(0001)", "method": "One unstrained sheet on a slab of the contact, relaxed in r²SCAN+rVV10 by our DFT code, with 0.1 eV of Gaussian smearing, from a structure that the learned potential PET-MAD had chosen and relaxed. The free sheet's HSE06 band edges, with spin–orbit shifts from r²SCAN in VASP, are placed by the electrostatic potential at the sheet's innermost atoms. The values are the cells' weighted mean.", "check_against_measurements": {"summary": "Against published spectra of 18 monolayers on clean conductors (such as those of Bruix et al.), hole barriers were 0.20 eV off (root mean square, and 0.64 at worst), and the change from one channel to another 0.13 eV off, while three monolayer transistors' electron barriers (Xing et al. and Liu et al.) were 0.16 to 0.63 eV under the calculated ones. The change from one contact to another is much less sure: in those spectra it was 0.23 eV off, no better than predicting no change (0.20), and in devices, mostly of thicker flakes that were calculated as one sheet, it was 0.34 eV off against 0.42, a gain that rests on one laboratory's series, with only 5 of 14 large calculated changes measured at half their size or more. One more measured contact gave no result, as its relaxation didn't settle. A later comparison, with one spectrum each of MoSSe, WSSe, PtTe₂, phosphorene, arsenene and PbI₂ (such as that of Sakano et al.), was worse: their hole barriers were 0.38 eV off (0.73 for phosphorene), and a change of channel 0.41 eV, against 0.73 for predicting none. Beyond those, only the dichalcogenides of Mo and W, PtSe₂, InSe and GaSe were compared. The other properties, the metallic compounds and most of the other contacts weren't.", "properties": {"electron barrier": {"bar": "missed, with an error of 0.23 eV in a change of contact in spectra, against 0.20 for predicting no change, though it met the bar in devices and, over all the spectra, for a change of channel", "least_change_taken_as_resolved": "0.45 eV"}, "hole barrier": {"bar": "missed, with an error of 0.23 eV in a change of contact in spectra, against 0.20 for predicting no change, though it met the bar in devices and, over all the spectra, for a change of channel", "least_change_taken_as_resolved": "0.45 eV"}}, "failed": {"a barrier's change between two contacts, against spectra": "an error in a change of 0.23 eV, against a bar of 0.40 and 0.20 for predicting no change, though it beat that against devices"}}, "limits": "This is an ideal, clean and static contact to an undoped sheet, unlike a metal that is evaporated straight onto one. The free sheet's edges are moved rigidly, which leaves out the contact's screening of the gap and the mixing of their states. Barriers read from transistors can be far lower. Only pure Fe, Co and Ni have spin, and no charge density wave is looked for, though a contact's free top layer can relax into one. The sheet can shift one thin slab's work function by up to about 0.3 eV.", "definitions": "The electron barrier is the sheet's conduction edge less the Fermi level, and the hole barrier the Fermi level less its valence edge. The spacing is between the two facing planes of atoms. The work of separation parts the two without letting either relax.", "free_sheet": {"structure": "quintuple layer", "lattice_A": [4.263, 4.263], "ionisation_energy_eV": 5.16, "electron_affinity_eV": 4.426}, "values": {"electron_barrier_eV": 0.255, "hole_barrier_eV": 0.479, "work_function_of_slab_underside_eV": 5.059, "vacuum_level_change_on_adding_sheet_eV": -0.355, "rigid_work_of_separation_J_per_m2": 0.339, "spacing_between_outer_planes_A": 3.311}, "cells": [{"contact_thickness": "2 layers", "contact_strains": [-0.041, -0.041], "area_A2": 110.19, "weight": 0.522, "values": {"electron_barrier_eV": 0.332, "hole_barrier_eV": 0.402, "work_function_of_slab_underside_eV": 5.115, "vacuum_level_change_on_adding_sheet_eV": -0.341, "rigid_work_of_separation_J_per_m2": 0.296, "spacing_between_outer_planes_A": 3.461}, "largest_force_eV_per_A": 0.007, "structure_from_learned_potential": {"cell_A": [[-2.132, 11.076, 0.0], [-8.527, -7.384, 0.0], [0.0, 0.0, 33.635]], "symbols": ["Sb", "Sb", "Te", "Te", "Te", "Sb", "Sb", "Te", "Te", "Te", "Sb", "Sb", "Te", "Te", "Te", "Sb", "Sb", "Te", "Te", "Te", "Sb", "Sb", "Te", "Te", "Te", "Sb", "Sb", "Te", "Te", "Te", "Sb", "Sb", "Te", "Te", "Te", "Te", "Te", "Te", "Te", "Te", "Te", "Te", "Te", "Te", "Rh", "Rh", "Rh", "Rh", "Rh", "Rh", "Rh", "Rh", "Rh", "Te", "Te", "Te", "Te", "Te", "Te", "Te", "Te", "Te", "Te", "Te", "Te", "Te", "Te", "Te", "Te", "Te", "Te", "Rh", "Rh", "Rh", "Rh", "Rh", "Rh", "Rh", "Rh", "Rh", "Te", "Te", "Te", "Te", "Te", "Te", "Te", "Te", "Te"], "positions_A": [[-12.857, 1.852, 20.947], [-12.854, 4.304, 24.922], [-10.72, 3.091, 22.92], [-12.856, 1.853, 26.63], [-12.841, 4.304, 19.223], [-14.979, 5.53, 20.958], [-14.989, 7.999, 24.915], [-12.842, 6.772, 22.922], [-14.983, 5.542, 26.628], [-14.978, 7.956, 19.25], [-10.706, 5.538, 20.917], [-10.721, 8.004, 24.918], [-8.583, 6.767, 22.935], [-10.713, 5.553, 26.634], [-10.684, 8.049, 19.236], [-12.852, 9.238, 20.956], [-12.855, 11.699, 24.92], [-10.725, 10.473, 22.932], [-12.858, 9.236, 26.62], [-12.9, 11.717, 19.232], [-6.466, 5.534, 20.933], [-6.467, 8.002, 24.919], [-4.332, 6.771, 22.93], [-6.453, 5.527, 26.631], [-6.473, 8.003, 19.224], [-8.583, 9.239, 20.952], [-8.59, 11.696, 24.922], [-6.458, 10.465, 22.974], [-8.593, 9.234, 26.63], [-8.574, 11.69, 19.223], [-10.722, 12.933, 20.918], [-10.725, 15.387, 24.933], [-8.598, 14.149, 22.926], [-10.736, 12.927, 26.635], [-10.708, 15.38, 19.193], [-1.374, 7.365, 15.774], [-4.265, 4.97, 15.742], [-0.744, 3.667, 15.768], [-7.101, 2.488, 15.862], [-3.595, 1.25, 15.822], [-0.006, -0.007, 15.87], [-6.387, -1.249, 15.849], [-4.947, 8.648, 15.833], [-7.82, 6.179, 15.856], [-2.121, 5.336, 14.26], [-4.999, 2.885, 14.302], [-1.447, 1.589, 14.32], [-7.751, 0.427, 14.324], [-4.271, -0.819, 14.317], [-2.819, 9.032, 14.324], [-7.108, -3.28, 14.32], [-5.716, 6.626, 14.31], [-8.536, 4.118, 14.36], [-8.497, -1.614, 12.824], [-2.846, 3.261, 12.827], [-7.834, -5.341, 12.848], [-5.655, 0.835, 12.801], [-2.135, -0.444, 12.817], [-9.204, 2.064, 12.851], [-5.003, -2.843, 12.804], [-3.564, 6.996, 12.826], [-6.42, 4.552, 12.844], [-1.421, 7.384, 10.011], [-4.263, 4.923, 10.011], [-0.711, 3.692, 10.011], [-7.106, 2.461, 10.011], [-3.553, 1.231, 10.011], [0.0, 0.0, 10.011], [-6.395, -1.231, 10.011], [-4.974, 8.615, 10.011], [-7.816, 6.154, 10.011], [-2.132, 5.333, 8.537], [-4.974, 2.872, 8.537], [-1.421, 1.641, 8.537], [-7.816, 0.41, 8.537], [-4.263, -0.82, 8.537], [-2.842, 9.025, 8.537], [-7.106, -3.282, 8.537], [-5.684, 6.564, 8.537], [-8.527, 4.102, 8.537], [-8.527, -1.641, 7.0], [-2.842, 3.282, 7.0], [-7.816, -5.333, 7.0], [-5.684, 0.82, 7.0], [-2.132, -0.41, 7.0], [-9.237, 2.051, 7.0], [-4.974, -2.872, 7.0], [-3.553, 6.974, 7.0], [-6.395, 4.513, 7.0]]}, "structure_after_dft": {"cell_A": [[-2.132, 11.076, 0.0], [-8.527, -7.384, 0.0], [0.0, 0.0, 33.635]], "symbols": ["Sb", "Sb", "Te", "Te", "Te", "Sb", "Sb", "Te", "Te", "Te", "Sb", "Sb", "Te", "Te", "Te", "Sb", "Sb", "Te", "Te", "Te", "Sb", "Sb", "Te", "Te", "Te", "Sb", "Sb", "Te", "Te", "Te", "Sb", "Sb", "Te", "Te", "Te", "Te", "Te", "Te", "Te", "Te", "Te", "Te", "Te", "Te", "Rh", "Rh", "Rh", "Rh", "Rh", "Rh", "Rh", "Rh", "Rh", "Te", "Te", "Te", "Te", "Te", "Te", "Te", "Te", "Te", "Te", "Te", "Te", "Te", "Te", "Te", "Te", "Te", "Te", "Rh", "Rh", "Rh", "Rh", "Rh", "Rh", "Rh", "Rh", "Rh", "Te", "Te", "Te", "Te", "Te", "Te", "Te", "Te", "Te"], "positions_A": [[-12.854, 1.852, 20.953], [-12.858, 4.299, 24.943], [-10.721, 3.087, 22.939], [-12.849, 1.855, 26.642], [-12.839, 4.31, 19.244], [-14.984, 5.535, 20.966], [-14.991, 8.004, 24.941], [-12.846, 6.771, 22.936], [-14.987, 5.545, 26.64], [-14.979, 7.957, 19.278], [-10.714, 5.533, 20.946], [-10.717, 8.001, 24.942], [-8.582, 6.768, 22.955], [-10.712, 5.55, 26.644], [-10.686, 8.043, 19.266], [-12.85, 9.236, 20.992], [-12.847, 11.697, 24.944], [-10.723, 10.47, 22.95], [-12.855, 9.233, 26.634], [-12.902, 11.716, 19.256], [-6.47, 5.538, 20.952], [-6.463, 8.01, 24.939], [-4.331, 6.772, 22.944], [-6.451, 5.528, 26.642], [-6.475, 8.002, 19.24], [-8.586, 9.237, 20.956], [-8.581, 11.694, 24.941], [-6.458, 10.464, 23.006], [-8.591, 9.228, 26.641], [-8.582, 11.688, 19.237], [-10.72, 12.933, 20.934], [-10.724, 15.389, 24.954], [-8.597, 14.148, 22.942], [-10.735, 12.925, 26.644], [-10.716, 15.381, 19.228], [-1.365, 7.363, 15.748], [-4.277, 4.967, 15.716], [-0.748, 3.647, 15.746], [-7.114, 2.488, 15.833], [-3.604, 1.233, 15.788], [-0.004, -0.013, 15.831], [-6.388, -1.262, 15.811], [-4.941, 8.644, 15.803], [-7.824, 6.169, 15.821], [-2.122, 5.33, 14.243], [-5.01, 2.875, 14.272], [-1.449, 1.58, 14.277], [-7.748, 0.431, 14.283], [-4.27, -0.835, 14.272], [-2.817, 9.027, 14.281], [-7.114, -3.294, 14.28], [-5.721, 6.625, 14.27], [-8.538, 4.114, 14.308], [-8.503, -1.618, 12.823], [-2.854, 3.258, 12.828], [-7.846, -5.348, 12.828], [-5.646, 0.825, 12.787], [-2.138, -0.46, 12.8], [-9.202, 2.054, 12.832], [-5.016, -2.852, 12.784], [-3.563, 6.983, 12.82], [-6.417, 4.55, 12.831], [-1.421, 7.384, 9.99], [-4.263, 4.923, 9.99], [-0.711, 3.692, 9.99], [-7.106, 2.461, 9.99], [-3.553, 1.231, 9.99], [0.0, 0.0, 9.99], [-6.395, -1.231, 9.99], [-4.974, 8.615, 9.99], [-7.816, 6.154, 9.99], [-2.132, 5.333, 8.544], [-4.974, 2.872, 8.544], [-1.421, 1.641, 8.544], [-7.816, 0.41, 8.544], [-4.263, -0.82, 8.544], [-2.842, 9.025, 8.544], [-7.106, -3.282, 8.544], [-5.684, 6.564, 8.544], [-8.527, 4.102, 8.544], [-8.527, -1.641, 7.01], [-2.842, 3.282, 7.01], [-7.816, -5.333, 7.01], [-5.684, 0.82, 7.01], [-2.132, -0.41, 7.01], [-9.237, 2.051, 7.01], [-4.974, -2.872, 7.01], [-3.553, 6.974, 7.01], [-6.395, 4.513, 7.01]]}}, {"contact_thickness": "2 layers", "contact_strains": [0.0448, 0.0448], "area_A2": 188.89, "weight": 0.478, "values": {"electron_barrier_eV": 0.171, "hole_barrier_eV": 0.563, "work_function_of_slab_underside_eV": 4.997, "vacuum_level_change_on_adding_sheet_eV": -0.372, "rigid_work_of_separation_J_per_m2": 0.387, "spacing_between_outer_planes_A": 3.148}, "largest_force_eV_per_A": 0.012, "structure_from_learned_potential": {"cell_A": [[0.0, 14.769, 0.0], [-12.79, -7.384, 0.0], [0.0, 0.0, 32.327]], "symbols": ["Sb", "Sb", "Te", "Te", "Te", "Sb", "Sb", "Te", "Te", "Te", "Sb", "Sb", "Te", "Te", "Te", "Sb", "Sb", "Te", "Te", "Te", "Sb", "Sb", "Te", "Te", "Te", "Sb", "Sb", "Te", "Te", "Te", "Sb", "Sb", "Te", "Te", "Te", "Sb", "Sb", "Te", "Te", "Te", "Sb", "Sb", "Te", "Te", "Te", "Sb", "Sb", "Te", "Te", "Te", "Sb", "Sb", "Te", "Te", "Te", "Sb", "Sb", "Te", "Te", "Te", "Te", "Te", "Te", "Te", "Te", "Te", "Te", "Te", "Te", "Te", "Te", "Te", "Te", "Rh", "Rh", "Rh", "Rh", "Rh", "Rh", "Rh", "Rh", "Rh", "Rh", "Rh", "Rh", "Rh", "Te", "Te", "Te", "Te", "Te", "Te", "Te", "Te", "Te", "Te", "Te", "Te", "Te", "Te", "Te", "Te", "Te", "Te", "Te", "Te", "Te", "Te", "Te", "Te", "Te", "Te", "Rh", "Rh", "Rh", "Rh", "Rh", "Rh", "Rh", "Rh", "Rh", "Rh", "Rh", "Rh", "Rh", "Te", "Te", "Te", "Te", "Te", "Te", "Te", "Te", "Te", "Te", "Te", "Te", "Te"], "positions_A": [[-10.844, -3.23, 19.655], [-10.871, -0.745, 23.605], [-8.72, -1.962, 21.619], [-10.847, -3.202, 25.312], [-10.868, -0.754, 17.94], [-6.576, -3.191, 19.634], [-6.598, -0.726, 23.602], [-4.461, -1.953, 21.65], [-6.602, -3.186, 25.312], [-6.585, -0.682, 17.92], [-8.732, 0.519, 19.654], [-8.745, 2.954, 23.606], [-6.605, 1.74, 21.615], [-8.75, 0.502, 25.31], [-8.794, 2.982, 17.917], [-10.89, 4.187, 19.636], [-10.877, 6.632, 23.609], [-8.746, 5.423, 21.603], [-10.879, 4.174, 25.316], [-10.879, 6.633, 17.903], [-4.458, 0.522, 19.619], [-4.463, 2.953, 23.607], [-2.333, 1.711, 21.653], [-4.485, 0.512, 25.324], [-4.47, 2.953, 17.898], [-6.608, 4.208, 19.608], [-6.608, 6.643, 23.615], [-4.474, 5.408, 21.59], [-6.617, 4.192, 25.31], [-6.601, 6.654, 17.871], [-8.711, 7.865, 19.609], [-8.732, 10.334, 23.603], [-6.589, 9.111, 21.594], [-8.721, 7.88, 25.313], [-8.68, 10.359, 17.916], [-0.194, 0.471, 19.613], [-0.202, 2.937, 23.604], [1.932, 1.711, 21.628], [-0.195, 0.492, 25.327], [-0.166, 2.909, 17.915], [-2.339, 4.166, 19.625], [-2.345, 6.64, 23.607], [-0.209, 5.394, 21.62], [-2.336, 4.179, 25.314], [-2.334, 6.589, 17.904], [-4.478, 7.863, 19.599], [-4.478, 10.349, 23.609], [-2.35, 9.104, 21.618], [-4.475, 7.866, 25.312], [-4.452, 10.358, 17.896], [-0.24, 7.861, 19.648], [-0.23, 10.336, 23.603], [1.904, 9.109, 21.624], [-0.217, 7.852, 25.311], [-0.255, 10.324, 17.916], [-2.357, 11.57, 19.613], [-2.343, 14.032, 23.607], [-0.224, 12.8, 21.663], [-2.352, 11.556, 25.325], [-2.334, 14.041, 17.897], [0.006, 0.008, 14.784], [-0.993, 4.035, 14.719], [-3.905, 1.119, 14.769], [-6.892, -1.761, 14.685], [-9.886, -4.564, 14.692], [-1.95, 8.027, 14.722], [-4.875, 5.134, 14.762], [-7.783, 2.234, 14.695], [-10.798, -0.55, 14.617], [-2.936, 11.928, 14.778], [-5.934, 9.078, 14.754], [-8.824, 6.215, 14.758], [-11.731, 3.424, 14.726], [-1.618, 1.722, 13.534], [-2.61, 5.752, 13.484], [-5.492, 2.849, 13.495], [-8.48, -0.021, 13.461], [-11.493, -2.832, 13.47], [-3.637, 9.685, 13.503], [-6.541, 6.799, 13.489], [-9.431, 3.948, 13.486], [-12.442, 1.182, 13.48], [-4.574, -1.15, 13.522], [-7.581, -4.025, 13.472], [-10.492, 7.901, 13.507], [-0.633, 12.499, 13.543], [-2.269, -0.562, 12.288], [-3.215, 3.451, 12.241], [-6.164, 0.578, 12.23], [-9.18, -2.297, 12.191], [-12.118, -5.142, 12.244], [-4.272, 7.42, 12.221], [-7.14, 4.532, 12.219], [-10.121, 1.704, 12.201], [-0.323, 6.292, 12.203], [-5.274, 11.362, 12.234], [-8.203, 8.459, 12.22], [-11.12, 5.632, 12.253], [-1.33, 10.256, 12.251], [0.0, 0.0, 9.495], [-0.984, 3.976, 9.495], [-3.935, 1.136, 9.495], [-6.887, -1.704, 9.495], [-9.838, -4.544, 9.495], [-1.968, 7.952, 9.495], [-4.919, 5.112, 9.495], [-7.871, 2.272, 9.495], [-10.822, -0.568, 9.495], [-2.952, 11.928, 9.495], [-5.903, 9.088, 9.495], [-8.855, 6.248, 9.495], [-11.806, 3.408, 9.495], [-1.64, 1.704, 8.258], [-2.624, 5.68, 8.258], [-5.575, 2.84, 8.258], [-8.527, 0.0, 8.258], [-11.478, -2.84, 8.258], [-3.607, 9.656, 8.258], [-6.559, 6.816, 8.258], [-9.51, 3.976, 8.258], [-12.462, 1.136, 8.258], [-4.591, -1.136, 8.258], [-7.543, -3.976, 8.258], [-10.494, 7.952, 8.258], [-0.656, 12.496, 8.258], [-2.296, -0.568, 7.0], [-3.28, 3.408, 7.0], [-6.231, 0.568, 7.0], [-9.182, -2.272, 7.0], [-12.134, -5.112, 7.0], [-4.263, 7.384, 7.0], [-7.215, 4.544, 7.0], [-10.166, 1.704, 7.0], [-0.328, 6.248, 7.0], [-5.247, 11.36, 7.0], [-8.199, 8.52, 7.0], [-11.15, 5.68, 7.0], [-1.312, 10.224, 7.0]]}, "structure_after_dft": {"cell_A": [[0.0, 14.769, 0.0], [-12.79, -7.384, 0.0], [0.0, 0.0, 32.327]], "symbols": ["Sb", "Sb", "Te", "Te", "Te", "Sb", "Sb", "Te", "Te", "Te", "Sb", "Sb", "Te", "Te", "Te", "Sb", "Sb", "Te", "Te", "Te", "Sb", "Sb", "Te", "Te", "Te", "Sb", "Sb", "Te", "Te", "Te", "Sb", "Sb", "Te", "Te", "Te", "Sb", "Sb", "Te", "Te", "Te", "Sb", "Sb", "Te", "Te", "Te", "Sb", "Sb", "Te", "Te", "Te", "Sb", "Sb", "Te", "Te", "Te", "Sb", "Sb", "Te", "Te", "Te", "Te", "Te", "Te", "Te", "Te", "Te", "Te", "Te", "Te", "Te", "Te", "Te", "Te", "Rh", "Rh", "Rh", "Rh", "Rh", "Rh", "Rh", "Rh", "Rh", "Rh", "Rh", "Rh", "Rh", "Te", "Te", "Te", "Te", "Te", "Te", "Te", "Te", "Te", "Te", "Te", "Te", "Te", "Te", "Te", "Te", "Te", "Te", "Te", "Te", "Te", "Te", "Te", "Te", "Te", "Te", "Rh", "Rh", "Rh", "Rh", "Rh", "Rh", "Rh", "Rh", "Rh", "Rh", "Rh", "Rh", "Rh", "Te", "Te", "Te", "Te", "Te", "Te", "Te", "Te", "Te", "Te", "Te", "Te", "Te"], "positions_A": [[-10.847, -3.231, 19.599], [-10.868, -0.74, 23.57], [-8.718, -1.961, 21.554], [-10.838, -3.196, 25.262], [-10.869, -0.755, 17.896], [-6.577, -3.198, 19.582], [-6.584, -0.725, 23.562], [-4.454, -1.948, 21.616], [-6.596, -3.185, 25.262], [-6.585, -0.681, 17.872], [-8.729, 0.523, 19.608], [-8.747, 2.958, 23.567], [-6.602, 1.741, 21.561], [-8.752, 0.507, 25.258], [-8.801, 2.981, 17.86], [-10.884, 4.194, 19.571], [-10.889, 6.636, 23.563], [-8.749, 5.424, 21.544], [-10.875, 4.176, 25.269], [-10.879, 6.644, 17.836], [-4.458, 0.527, 19.548], [-4.451, 2.942, 23.566], [-2.329, 1.707, 21.624], [-4.491, 0.517, 25.28], [-4.477, 2.953, 17.835], [-6.604, 4.213, 19.552], [-6.606, 6.646, 23.579], [-4.473, 5.406, 21.524], [-6.621, 4.199, 25.254], [-6.604, 6.655, 17.817], [-8.708, 7.862, 19.551], [-8.732, 10.338, 23.567], [-6.587, 9.113, 21.53], [-8.711, 7.887, 25.258], [-8.678, 10.365, 17.862], [-0.192, 0.473, 19.538], [-0.203, 2.928, 23.56], [1.932, 1.708, 21.582], [-0.186, 0.498, 25.287], [-0.173, 2.904, 17.858], [-2.347, 4.175, 19.567], [-2.336, 6.642, 23.569], [-0.208, 5.39, 21.557], [-2.337, 4.179, 25.264], [-2.335, 6.584, 17.846], [-4.486, 7.865, 19.544], [-4.464, 10.363, 23.566], [-2.349, 9.106, 21.566], [-4.47, 7.861, 25.253], [-4.452, 10.357, 17.833], [-0.247, 7.864, 19.592], [-0.228, 10.352, 23.56], [1.9, 9.115, 21.563], [-0.215, 7.846, 25.261], [-0.257, 10.325, 17.86], [-2.364, 11.567, 19.541], [-2.334, 14.034, 23.558], [-0.227, 12.803, 21.637], [-2.349, 11.548, 25.283], [-2.335, 14.038, 17.836], [0.0, 0.002, 14.753], [-0.992, 4.017, 14.693], [-3.908, 1.126, 14.74], [-6.888, -1.744, 14.661], [-9.875, -4.566, 14.668], [-1.961, 8.009, 14.697], [-4.889, 5.127, 14.745], [-7.807, 2.248, 14.672], [-10.81, -0.554, 14.592], [-2.945, 11.934, 14.75], [-5.925, 9.081, 14.736], [-8.837, 6.223, 14.74], [-11.759, 3.423, 14.694], [-1.622, 1.717, 13.522], [-2.622, 5.734, 13.49], [-5.51, 2.852, 13.499], [-8.489, -0.011, 13.472], [-11.492, -2.839, 13.477], [-3.638, 9.683, 13.504], [-6.549, 6.804, 13.496], [-9.455, 3.96, 13.491], [-12.458, 1.175, 13.482], [-4.577, -1.14, 13.515], [-7.57, -4.017, 13.482], [-10.496, 7.906, 13.507], [-0.648, 12.5, 13.527], [-2.279, -0.559, 12.235], [-3.238, 3.44, 12.206], [-6.183, 0.585, 12.195], [-9.176, -2.291, 12.168], [-12.122, -5.137, 12.205], [-4.278, 7.411, 12.197], [-7.164, 4.542, 12.195], [-10.14, 1.711, 12.174], [-0.337, 6.275, 12.176], [-5.266, 11.364, 12.202], [-8.2, 8.473, 12.195], [-11.133, 5.647, 12.213], [-1.336, 10.248, 12.208], [0.0, 0.0, 9.612], [-0.984, 3.976, 9.612], [-3.935, 1.136, 9.612], [-6.887, -1.704, 9.612], [-9.838, -4.544, 9.612], [-1.968, 7.952, 9.612], [-4.919, 5.112, 9.612], [-7.871, 2.272, 9.612], [-10.822, -0.568, 9.612], [-2.952, 11.928, 9.612], [-5.903, 9.088, 9.612], [-8.855, 6.248, 9.612], [-11.806, 3.408, 9.612], [-1.64, 1.704, 8.337], [-2.624, 5.68, 8.337], [-5.575, 2.84, 8.337], [-8.527, 0.0, 8.337], [-11.478, -2.84, 8.337], [-3.607, 9.656, 8.337], [-6.559, 6.816, 8.337], [-9.51, 3.976, 8.337], [-12.462, 1.136, 8.337], [-4.591, -1.136, 8.337], [-7.543, -3.976, 8.337], [-10.494, 7.952, 8.337], [-0.656, 12.496, 8.337], [-2.296, -0.568, 7.109], [-3.28, 3.408, 7.109], [-6.231, 0.568, 7.109], [-9.182, -2.272, 7.109], [-12.134, -5.112, 7.109], [-4.263, 7.384, 7.109], [-7.215, 4.544, 7.109], [-10.166, 1.704, 7.109], [-0.328, 6.248, 7.109], [-5.247, 11.36, 7.109], [-8.199, 8.52, 7.109], [-11.15, 5.68, 7.109], [-1.312, 10.224, 7.109]]}}], "notes_on_the_results": {"notes": ["in the first cell, the contact's top layer has distorted, by up to 0.09 Å, as in a charge density wave that fits this cell or by the sheet's pull, while the slab's bottom was held flat, so the barriers and the step in the vacuum level include any change that this makes in the contact", "in the second cell, the contact's top layer has distorted, by up to 0.11 Å, as in a charge density wave that fits this cell or by the sheet's pull, while the slab's bottom was held flat, so the barriers and the step in the vacuum level include any change that this makes in the contact"]}, "run_times": ["starting structure from the learned potential PET-MAD, 2 runs (89 to 138 atoms): 32 to 41 s each on 16 vCPUs (AMD EPYC).", "r²SCAN+rVV10 relaxation in our DFT code (89 atoms): 866 s on 16 vCPUs (AMD EPYC).", "r²SCAN+rVV10 single point in our DFT code, 2 runs (89 to 138 atoms): 159 to 308 s each on 60 vCPUs (AMD EPYC).", "r²SCAN+rVV10 single points on the whole and its two parts in our DFT code (89 atoms): 231 s on 16 vCPUs (AMD EPYC).", "r²SCAN+rVV10 relaxation in our DFT code (138 atoms): 1,376 s on 60 vCPUs (AMD EPYC).", "r²SCAN+rVV10 single points on the whole and its two parts in our DFT code (138 atoms): 431 s on 60 vCPUs (AMD EPYC)."]}